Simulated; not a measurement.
{"material": "ZnO with Co on 25% of the cation sites, stress-free", "wanted": "its permittivity, stiffness and piezoelectric constants", "series": ["ZnO with 12 X on cation sites, in a cell of 48 formula units, stress-free: the element X changes", "ZnO with n Co on cation sites, in a cell of 48 formula units, stress-free: the number n changes"], "method": "Plane-wave PAW DFT in our DFT code, at 0 K, in a neutral periodic cell of 48 formula units, Zn36Co12O48, with a smooth cutoff centred at 570 eV (510 in HSE06). Structures were searched with the learned potential PET-MAD, and relaxed on the forces of r²SCAN+rVV10. The cations are in one fixed quasi-random arrangement. The cell's a and c are relaxed, and it keeps its hexagonal shape. The moments of Co start high and parallel, and there is no Hubbard U. Values in r²SCAN, PBEsol, LDA and HSE06 are each relaxed again in that functional, on its own lattice. Gaps are between the last filled and the first empty level on four k-points that include Γ, after a search for lower electronic states. Optical permittivities and Born charges are by perturbation theory, on k-points that our DFT code refines. The ions' harmonic response, the stiffness and the Berry phases are by finite differences on a shifted 2×2×2 k-mesh, and in HSE06 on those four points.", "definitions": "Permittivities are relative and at fixed strain, stiffnesses are at fixed field, and piezoelectric constants are the proper ones. All are those of one domain, with no part from moving walls, hopping defects or a change of phase. Axis 3 is c, from a cation to the anion that it bonds along c, and the tensors are averaged about it. d33f = e33/C33 and e31f = e31 − e33·C13/C33 are a clamped film's, kt² = e33²/(e33² + ε₀·ε33·C33), and the sound speed is the longitudinal one at open circuit. The effective polar frequency is that at which one vibration with all the Born charges' strength would give the ions' part of the permittivity. The shifts are means along axis 3, for a field or a strain along it, and linearity is tested only there. Coordinations are Hoppe's effective ones.", "known_errors": ["Mean errors of r²SCAN+rVV10 against measurements at room temperature, with marks that were set beforehand: undoped wurtzites' stiffness, 5% on 15 values (mark 10%); undoped wurtzites' piezoelectric constants, 17% on 6 values (mark 20%); undoped wurtzites' static permittivity, 8% on 5 values (mark 15%); d33 in wurtzite alloys other than AlScN, 57% on 4 values (mark 30%), which misses; their gain in d33, 37% on 6 changes with doping (mark 50%); wurtzites' optical permittivity, 12% on 11 values (mark 10%) and 37% on 5 changes with doping (mark 50%), which misses.", "For ZnO and its alloys alone, the sizes were off by these amounts: static permittivity +12 to +18% (2 values); constants e +9 to +43% (3 values); constants d +71 to +122% (2 values); stiffness −19 to +14% (5 values); optical permittivity +13 to +20% (7 values).", "Most alloys' measured values are films' or resonators', and laboratories differ by up to about half, so that error may not all be the method's. Strained films, GaN's piezoelectric constants and hosts other than AlN, GaN and ZnO weren't checked against measurements.", "Against denser k-meshes, in three alloys, the semilocal permittivities, stiffnesses and e33 moved by 0.2% at most, and the shears' e by under 2%.", "In 8 polar cells VASP, along our DFT code's patterns of shifts, differed on average by 12.6% in the ions' part of ε33, 1.2% in e33 and 0.3% in C33.", "In 12 nitride alloys, the standard deviation between two or three quasi-random arrangements was 0 to 8% in e33, 1 to 12% in d33f and 0 to 5% in ε33."], "doubts": ["Some of these results are doubtful; see the notes after them."], "phases": {"wurtzite": {"static_permittivity_33": {"HSE06": 8.84}, "static_permittivity_11": {"HSE06": 8.08}, "optical_permittivity_33": {"HSE06": 3.86}, "optical_permittivity_11": {"HSE06": 3.81}, "e33_C_per_m2": {"HSE06": 1.08}, "e31_C_per_m2": {"HSE06": -0.51}, "e15_C_per_m2": {"HSE06": -0.4}, "d33_pm_per_V": {"HSE06": 9.6}, "d31_pm_per_V": {"HSE06": -4.6}, "d15_pm_per_V": {"HSE06": -9.8}, "d33f_pm_per_V": {"HSE06": 5.06}, "e31f_C_per_m2": {"HSE06": -1.05}, "thickness_coupling_kt2_percent": {"HSE06": 6.6}, "C33_GPa": {"HSE06": 214}, "C11_GPa": {"HSE06": 211}, "C12_GPa": {"HSE06": 123}, "C13_GPa": {"HSE06": 106}, "C44_GPa": {"HSE06": 40}, "sound_speed_along_c_km_per_s": {"HSE06": 6.44}, "gap_eV": {"r²SCAN+rVV10": 0.02, "r²SCAN": 0.06, "PBEsol": 0.0, "LDA": 0.0, "HSE06": 1.91}, "lattice_constants_A": {"r²SCAN+rVV10": [3.226, 5.194], "r²SCAN": [3.236, 5.21], "PBEsol": [3.219, 5.207], "LDA": [3.169, 5.146], "HSE06": [3.254, 5.219]}, "no_value": {"r²SCAN+rVV10": "Its gap is under 0.3 eV, so no response was calculated.", "r²SCAN": "Its gap is under 0.3 eV, so no response was calculated.", "PBEsol": "Its gap is under 0.3 eV, so no response was calculated.", "LDA": "Its gap is under 0.3 eV, so no response was calculated."}, "what_explains_them_in_r²SCAN+rVV10": {"c_over_a": 1.61, "mean_u": 0.38, "least_and_most_buckling_of_a_column_A": [0.62, 0.63], "volume_per_cation_site_A3": 23.41, "density_g_per_cm3": 5.659, "by_element": {"Zn": {"coordination": 4.0, "bond_A": 1.965, "bader_charge_e": 1.29}, "Co": {"coordination": 4.0, "bond_A": 1.969, "bader_charge_e": 1.28}, "O": {"coordination": 4.0, "bond_A": 1.966, "bader_charge_e": -1.29}}, "moment_muB": 36.0}}}, "changes": {"from": "ZnO, stress-free", "the wurtzite phase's static permittivity along c": {"HSE06": -0.2, "methods_agree_on_the_sign": "only one method"}, "the wurtzite phase's e33, in C/m²": {"HSE06": -0.08, "methods_agree_on_the_sign": "only one method"}, "the wurtzite phase's d33 with its plane clamped, in pm/V": {"HSE06": -0.24, "methods_agree_on_the_sign": "only one method"}, "the wurtzite phase's thickness coupling kt², in %": {"HSE06": -0.5, "methods_agree_on_the_sign": "only one method"}, "the wurtzite phase's C33, in GPa": {"HSE06": -5, "methods_agree_on_the_sign": "only one method"}}, "r²SCAN+rVV10_structure_of_the_wurtzite_phase": {"cell_A": [[9.678, 0.0, 0.0], [0.0, 11.176, 0.0], [0.0, 0.0, 10.388]], "fractional_positions": {"Zn": "0.0001 0.9998 0.0003; 0.1659 0.2500 0.0004; 0.9997 0.1667 0.2504; 0.1665 0.4165 0.2507; 0.0001 0.0001 0.5002; 0.1667 0.2501 0.5004; 0.9998 0.1664 0.7504; 0.1667 0.4163 0.7502; 0.0000 0.5003 0.0003; 0.0000 0.6669 0.2501; 0.1668 0.9166 0.2498; 0.0001 0.5002 0.5005; 0.1665 0.7503 0.5000; 0.9998 0.6665 0.7504; 0.1666 0.9165 0.7503; 0.3334 0.1670 0.2494; 0.5002 0.4163 0.2497; 0.5000 0.2501 0.5000; 0.3332 0.4996 0.0000; 0.5002 0.7499 0.0004; 0.4999 0.9165 0.2501; 0.5001 0.7503 0.5000; 0.5004 0.9165 0.7502; 0.8330 0.2500 0.0005; 0.6661 0.1670 0.2496; 0.6668 0.0003 0.5000; 0.8333 0.2502 0.5000; 0.6668 0.1666 0.7500; 0.8334 0.4164 0.7504; 0.6665 0.5000 0.0001; 0.8337 0.7503 0.0003; 0.8333 0.9169 0.2502; 0.6670 0.5001 0.5001; 0.8334 0.7501 0.5002; 0.6666 0.6663 0.7503; 0.8335 0.9164 0.7503", "Co": "0.1681 0.7497 0.9993; 0.3339 0.0000 0.9997; 0.4992 0.2501 0.9975; 0.3333 0.0005 0.5001; 0.3334 0.1660 0.7498; 0.4993 0.4167 0.7493; 0.3330 0.6662 0.2494; 0.3338 0.5007 0.4993; 0.3334 0.6666 0.7494; 0.6665 0.0003 0.0004; 0.8336 0.4170 0.2500; 0.6668 0.6664 0.2503", "O": "0.0000 0.0001 0.1901; 0.1662 0.2500 0.1903; 0.0001 0.1668 0.4402; 0.1667 0.4168 0.4404; 0.0000 0.9999 0.6900; 0.1665 0.2496 0.6902; 0.9995 0.1666 0.9402; 0.1663 0.4166 0.9402; 0.0005 0.5003 0.1901; 0.1663 0.7502 0.1901; 0.0000 0.6667 0.4400; 0.1666 0.9169 0.4398; 0.0001 0.4997 0.6903; 0.1660 0.7500 0.6898; 0.0000 0.6667 0.9401; 0.1663 0.9167 0.9398; 0.3335 0.0001 0.1902; 0.4998 0.2501 0.1889; 0.3332 0.1674 0.4395; 0.5005 0.4167 0.4397; 0.3336 0.9991 0.6904; 0.5001 0.2494 0.6896; 0.3318 0.1668 0.9402; 0.5000 0.4175 0.9395; 0.3332 0.4992 0.1900; 0.4998 0.7501 0.1899; 0.3334 0.6675 0.4402; 0.5002 0.9169 0.4400; 0.3325 0.4998 0.6901; 0.5003 0.7500 0.6900; 0.3344 0.6659 0.9401; 0.5003 0.9163 0.9398; 0.6665 0.0001 0.1905; 0.8331 0.2498 0.1901; 0.6666 0.1669 0.4397; 0.8336 0.4169 0.4404; 0.6668 0.9999 0.6900; 0.8334 0.2499 0.6899; 0.6669 0.1668 0.9395; 0.8334 0.4167 0.9403; 0.6664 0.4998 0.1897; 0.8334 0.7504 0.1901; 0.6667 0.6667 0.4405; 0.8334 0.9168 0.4402; 0.6670 0.4997 0.6900; 0.8331 0.7497 0.6901; 0.6670 0.6668 0.9402; 0.8336 0.9166 0.9399"}}, "notes_on_the_results": {"doubts": ["In the wurtzite phase our DFT code warned of lower_energy_magnetic_state."]}, "run_times": ["one phase's search with PET-MAD, and its r²SCAN+rVV10 relaxations in our DFT code, 2 runs (96 atoms): 232 to 426 s each on 8 vCPUs (Intel Xeon).", "r²SCAN+rVV10 relaxations and responses to fields and strains, for 1 phase, in our DFT code (96 atoms): 358 s on 16 vCPUs (Intel Xeon 6975P-C).", "the phases relaxed again in r²SCAN, in our DFT code, with steps from PET-MAD (96 atoms): 133 s on 8 vCPUs (Intel Xeon).", "r²SCAN relaxations and responses to fields and strains, for 1 phase, in our DFT code (96 atoms): 874 s on 16 vCPUs (Intel Xeon).", "the phases relaxed again in PBEsol, in our DFT code, with steps from PET-MAD (96 atoms): 372 s on 8 vCPUs (Intel Xeon).", "PBEsol relaxations and responses to fields and strains, for 1 phase, in our DFT code (96 atoms): 290 s on 16 vCPUs (AMD EPYC).", "the phases relaxed again in LDA, in our DFT code, with steps from PET-MAD (96 atoms): 664 s on 8 vCPUs (Intel Xeon).", "LDA relaxations and responses to fields and strains, for 1 phase, in our DFT code (96 atoms): 355 s on 16 vCPUs (Intel Xeon 6975P-C).", "HSE06 relaxations and responses to fields and strains, for 1 phase, in our DFT code (96 atoms): 844 s on one H100."]}